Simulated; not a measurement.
{"formula": "Ti6GaAl5", "space_group": "P2/m", "property": "electric field gradients and quadrupole couplings", "method": {"name": "r²SCAN", "program": "dft", "known_error": "In our tests on 74 crystals, none a known magnet or with a U, 83 quadrupole couplings lay typically 10% from the measured ones, but small ones can be far off, and in four salts with nearly degenerate d orbitals Fe's Mössbauer splittings were mostly 1.6 to 3 times too large."}, "notes": ["The gradients are for atoms at rest. Vzz is the tensor's principal value of largest size. A coupling is the size of eQVzz/h, for the isotope's tabulated quadrupole moment Q (Stone, IAEA, INDC(NDS)-0833, 2021). A site's number counts its element's sites in the structure's order.", "The gradients are those of the magnetic state, whose order, uneven filling of the orbitals or slight distortion can give a site a gradient or an asymmetry that the structure's symmetry forbids. Where it makes a site's atoms differ, the largest is given. An NQR line leaves out the hyperfine field of that order, which would split it.", "The remaining notes are on the crystal's structure and ground state.", "r²SCAN can give a metal moments that are too large, or that the real one lacks, and can choose the wrong order."], "caution": "Some of these results are doubtful; see the notes after them.", "values": {"sites": {"Ti1": {"Vzz_1e21_V_per_m2": 1.87, "asymmetry": 0.88, "isotope": "49Ti", "quadrupole_coupling_size_MHz": 11.2, "highest_NQR_line_MHz": 2.19}, "Ti2": {"Vzz_1e21_V_per_m2": 2.78, "asymmetry": 0.12, "isotope": "49Ti", "quadrupole_coupling_size_MHz": 16.6, "highest_NQR_line_MHz": 3.56}, "Ga": {"Vzz_1e21_V_per_m2": -6.91, "asymmetry": 0.03, "isotope": "69Ga", "quadrupole_coupling_size_MHz": 28.6, "highest_NQR_line_MHz": 14.3}, "Al1": {"Vzz_1e21_V_per_m2": -2.8, "asymmetry": 0.49, "Vzz_axis": "at 90° to its shortest bond (to Al)", "isotope": "27Al", "quadrupole_coupling_size_MHz": 9.91, "highest_NQR_line_MHz": 2.85}, "Al2": {"Vzz_1e21_V_per_m2": -2.57, "asymmetry": 0.15, "Vzz_axis": "at 89° to its shortest bond (to Al)", "isotope": "27Al", "quadrupole_coupling_size_MHz": 9.1, "highest_NQR_line_MHz": 2.72}, "Al3": {"Vzz_1e21_V_per_m2": -2.29, "asymmetry": 0.04, "Vzz_axis": "at 89° to its shortest bond (to Al)", "isotope": "27Al", "quadrupole_coupling_size_MHz": 8.12, "highest_NQR_line_MHz": 2.44}}}, "structure": {"cell": {"a": 4.933, "b": 5.631, "c": 6.915, "beta": 91.5}, "sites": [["Ti", "2i", 0, 0.2498, 0], ["Ti", "4o", 0.3315, 0.2496, 0.333], ["Ga", "1d", 0.5, 0, 0], ["Al", "1e", 0.5, 0.5, 0], ["Al", "2m", 0.1688, 0, 0.6651], ["Al", "2n", 0.1691, 0.5, 0.6654]], "relaxed_in": "r²SCAN", "starting_structure": "a guess, made by putting other elements into another crystal's structure, and relaxing or resizing it with learned potentials"}, "ground_state": {"method": "r²SCAN", "program": "dft", "energy_above_hull_meV_per_atom": 3, "magnetic_order": "antiferromagnetic"}, "notes_on_the_results": {"notes": ["By Löwdin's projections, Al1's p orbital along the axis of Vzz holds 1.00 electrons, and the two across it 0.75 each on average; Al2's p orbital along the axis of Vzz holds 1.00 electrons, and the two across it 0.76 each on average; Al3's p orbital along the axis of Vzz holds 1.00 electrons, and the two across it 0.77 each on average. These counts move charge from anions to cations, so they compare only between sites with like neighbours, and to about 0.03 electron. In our tests such counts followed large changes of a gradient, but not always those of about 10%.", "At Ti1, Ti2 and Ga, a coarser mesh of k-points may change the gradient by up to a quarter, or by 0.04 × 10²¹ V/m² where it is small.", "Where the asymmetry is near 1, Vzz's sign and axis say little."]}, "run_times": {"this_property": ["r²SCAN single point with electric field gradients, 4 runs (24 atoms, spin-polarised): from 56 s (240 k-points) to 3.9 min (528 k-points) on 16 vCPUs (AMD EPYC), summing to 8.6 min.", "r²SCAN single point, 2 runs (24 atoms, 240 k-points, spin-polarised): 74 s to 2.0 min each on 16 vCPUs (AMD EPYC).", "Together these used 3.2 vCPU-hours."]}}